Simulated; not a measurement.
{"formula": "Eu", "space_group": "Cmme", "property": "relaxed structure and ground state", "method": {"name": "PBE0", "program": "dft", "in_general": "The crystal is relaxed with density functional theory in a plane-wave PAW code, using PBE0, a hybrid functional with a quarter of exact exchange, with spin. DFT starts from a learned potential's guess (PET-MAD or PET-OMat) where that lies near the starting structure, and from the starting structure too where the guess goes far. A few collinear magnetic orders are tried wherever a moment survives, and the relaxation keeps the starting symmetry unless such an order lowers it. All this is at 0 K, for perfectly ordered crystals, without zero-point energy, spin–orbit coupling, a Hubbard U or long-range dispersion forces. Here r²SCAN relaxes each crystal first and searches its magnetic orders. PBE0 then relaxes it again on a coarser k-mesh, and its energy is corrected to the usual mesh by the change that r²SCAN shows between the two. In HSE06, where we tested it, that leaves an error of about 2 meV per atom in an insulator, and up to 20 in a metal. Where both functionals give a crystal no moments and a gap of over 0.15 eV, and r²SCAN shows that the coarser mesh displaces its structure, that is corrected in the same way."}, "notes": ["Eu's 4f electrons are in the valence. Functionals often place such levels poorly, and we haven't tested PBE0 on them.", "PBE0 began from r²SCAN's result, and ran on a coarser k-mesh. Its energy is corrected to the usual mesh by the change that r²SCAN shows between the two, which in a metal leaves it uncertain by 5 to 20 meV per atom."], "values": {"volume_Å3_per_atom": 49.46, "density_g_per_cm3": 5.1, "formation_energy_eV_per_atom": 0.001, "band_gap_eV": 0.0, "magnetic_order": "antiferromagnetic", "net_spin_moment_μB_per_formula_unit": 0.0, "largest_atomic_spin_moment_μB": 7.27}, "structure": {"cell": {"a": 4.846, "b": 6.442, "c": 6.337}, "sites": [["Eu", "4g", 0, 0.25, 0.2392]], "relaxed_in": "PBE0", "starting_structure": "a measured one from the Crystallography Open Database", "before_relaxation": {"space_group": "Im-3m", "cell": {"a": 4.551}, "sites": [["Eu", "2a", 0, 0, 0]]}}, "measured": ["Measured at 5 K, in space group Im-3m: a = 4.551 Å (Wyckoff, Crystal Structures, volume 1, 1963; COD 9008534). The relaxed volume is 4.9% larger. The relaxed crystal is less symmetric than the measured one: its cell's shape differs by strains of up to 4.7%, and its atoms are displaced by up to 0.07 Å. The measured crystal has half as many atoms in its primitive cell."], "notes_on_the_results": {"notes": ["Relaxed Eu: space group Cmme, 2 atoms in the primitive cell, 49.46 Å³ per atom, 5.10 g/cm³", "The crystal began in space group Im-3m with 1 atom in the primitive cell, and lost some of that symmetry.", "Neighbours: Eu has 12 Eu at 3.88 to 4.62 Å.", "Formation energy: 0.001 eV per atom, from distorted bcc Eu (space group Cmme, antiferromagnetic in the lowest state that our search found in PBE0).", "Magnetism: antiferromagnetic, with no net moment. Spins are parallel out to 4.03 Å, and opposed in all of the Eu–Eu pairs at 4.10 Å and in none at 4.42 Å. The spins form (001) layers 3.0 to 3.3 Å apart, two up and two down. The moments within atomic spheres, whose radii are about 0.4 of each atom's shortest bond and so grow with it, are Eu ±7.27 μB. r²SCAN searched the magnetic orders from five collinear starts, and its best with opposed spins was then relaxed in PBE0, as were parallel spins. In PBE0 it lies 51 meV per Eu below them, give or take 20 on these k-meshes. In r²SCAN itself, the best order with opposed spins lies 56 meV per Eu below parallel spins.", "r²SCAN had relaxed the crystal to 43.26 Å³ per atom.", "Band gap (PBE0): none, so it is a metal."]}, "run_times": {"this_calculation": ["The learned potential PET-OMat, first guess at the structure, which DFT may not use (1 atom): 11 s on 4 vCPUs (AMD EPYC).", "r²SCAN single point, 12 runs (spin-polarised): from 4 s (1 atom, 6×6×6 k-mesh) to 83 s (4 atoms, 432 k-points) on 4 vCPUs, summing to 5.1 min.", "r²SCAN single point (4 atoms, 1,176 k-points, spin-polarised): 31 s on 16 vCPUs (AMD EPYC).", "r²SCAN relaxation, 2 runs (1 atom, spin-polarised): 38 s (17×17×17 k-mesh, 4 steps) and 52 s (13×13×13 k-mesh, 7 steps) on 4 vCPUs (Intel Xeon).", "r²SCAN relaxation, 5 runs (spin-polarised): from 15 s (2 atoms, 960 k-points, 4 steps) to 79 s (4 atoms, 1,440 k-points, 6 steps) on 16 vCPUs, summing to 4.5 min.", "PBE0 single point, 2 runs (4 atoms, 432 k-points, spin-polarised): 8.9 to 9.4 min each on 32 vCPUs (AMD EPYC).", "PBE0 single point, 2 runs (1 atom, 12×12×12 k-mesh, spin-polarised): 77 s to 1.7 min each on 16 vCPUs.", "PBEsol+U single point, 4 runs (spin-polarised): from 1 s (1 atom, 4×4×4 k-mesh) to 4 s (4 atoms, 16 k-points) on 4 vCPUs (AMD EPYC), summing to 10 s.", "PBEsol+U search for the lowest filling of the orbitals, 2 runs (spin-polarised, light settings): 2 s (1 atom, 4×4×4 k-mesh) and 6 s (4 atoms, 16 k-points) on 4 vCPUs (AMD EPYC).", "PBE0 relaxation (4 atoms, 432 k-points, spin-polarised, 10 steps): 77 min on 32 vCPUs (Intel Xeon).", "PBE0 relaxation (1 atom, 12×12×12 k-mesh, spin-polarised, 7 steps): 7.1 min on 16 vCPUs (AMD EPYC).", "Together these used 55 vCPU-hours."]}}